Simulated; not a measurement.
{"formula": "SrLa4Y3Te8", "space_group": "R-3m", "property": "orbital make-up of the electronic states", "method": {"name": "r²SCAN+rVV10, with Löwdin's projections of the states", "program": "our DFT code", "known_error": "In our tests on 61 crystals, our DFT code and VASP agreed within 0.05 eV on a centre and 1 point on a share nine times in ten, but another choice of orbitals often changes a share by 10 to 60% of itself, and typically moves a centre by 0.1 eV, or by 0.3 for an early metal's d and 0.7 for a metal's p."}, "notes": ["Our DFT code projects the states on free atoms' orbitals, made orthogonal by Löwdin's method, and our own script averages over energy, so counts and shares are approximate.", "A shell's centre is the mean energy of the middle 80% of its filled states, over all its element's atoms, and its marks are the means around their 10% and 90% points. Its count includes its share of the bonds, so a formally empty shell has one too.", "Energies are from the Fermi level, and states are counted down to −12 eV, or −17 for La 5d, Y 4d, Te 5s and Te 5p. A shell may have gaps between its marks, so its centre is a mean and needn't be a level. Weight in a distant band can pull a mark far out, and the centre too.", "Densities of states are of both spins, and are converged to about 5%, except beside narrow peaks and in dips. Those at the Fermi level are averaged over about 0.1 eV, so beside a steep edge they take in its tail.", "The rest of the states lies in shells that aren't named, such as most elements' outer s, or in no orbital, as between the atoms. Most metals' empty p shells aren't projected on, so their neighbours' counts and shares take in part of that weight.", "The empty d shell of Sr is projected on for the shares, and not for the counts.", "The d shells of Sr, La and Y are wide enough to take in part of the neighbours' states, so their weight in the filled states and at the Fermi level can be too high.", "The f shell of La is empty in the free atom, so its count is mixed in from other states, and its weight in the filled states and at the Fermi level depends much on the projection.", "These states are calculated without spin–orbit coupling, which would split Te 5p."], "structure": {"cell": {"a": 8.936, "c": 22.256}, "sites": [["Sr", "3a", 0, 0, 0], ["La", "3b", 0, 0, 0.5], ["La", "9d", 0.5, 0, 0.5], ["Y", "9e", 0.5, 0, 0], ["Te", "6c", 0, 0, 0.2556], ["Te", "18h", 0.163, 0.837, 0.5874]], "relaxed_in": "r²SCAN+rVV10", "starting_structure": "a calculated one from the Alexandria database"}, "values": {"filled_shells": {"La 5d": {"electrons_per_atom": 2.3, "centre_eV": null, "lower_mark_eV": null, "upper_mark_eV": -0.2}, "La 4f": {"electrons_per_atom": 0.2, "centre_eV": -1.99, "lower_mark_eV": -4.4, "upper_mark_eV": -0.1}, "Y 4d": {"electrons_per_atom": 2.2, "centre_eV": null, "lower_mark_eV": null, "upper_mark_eV": -0.3}, "Te 5s": {"electrons_per_atom": 1.6, "centre_eV": -12.51, "lower_mark_eV": -12.8, "upper_mark_eV": -12.3}, "Te 5p": {"electrons_per_atom": 4.5, "centre_eV": -4.22, "lower_mark_eV": -5.3, "upper_mark_eV": -3.4}}, "states_at_the_fermi_level_per_eV_per_atom": 0.59, "mean_states_per_eV_per_atom_in_ranges_from_the_fermi_level": {"−1.5 to 0 eV": 0.29, "−0.3 to 0 eV": 0.49, "0 to 0.3 eV": 0.68, "0 to 1.5 eV": 2.22}, "shares_at_the_fermi_level_percent": {"La 5d": 45, "Y 4d": 28, "La 4f": 10, "Te 5p": 6, "Sr 4d": 4, "the rest": 7}, "states_at_the_fermi_level_per_eV_per_atom_of_its_element": {"Sr 4d": 0.34, "La 5d": 1.05, "La 4f": 0.24, "Y 4d": 0.87, "Te 5s": 0.006, "Te 5p": 0.075}}, "ground_state": {"method": "r²SCAN+rVV10", "program": "our DFT code", "energy_above_hull_meV_per_atom": 32, "magnetic_order": "none"}, "notes_on_the_results": {"notes": ["Part of La 5d lies far down, among the s bands, which pull its lower mark down to −8.7 eV, and can pull its centre too, which comes out at −3.06 eV, so neither is given as a value.", "Part of Y 4d lies far down, among the s bands, which pull its lower mark down to −8.8 eV, and can pull its centre too, which comes out at −3.24 eV, so neither is given as a value.", "Within 1.5 eV of the Fermi level the density of states, per eV and atom and averaged over about 0.1 eV, is highest (6.35) at +1.40 eV. Within 1.5 eV of the Fermi level it is lowest (0.055) at the lower end of that range."]}, "run_times": {"this_property": ["Our DFT code, r²SCAN+rVV10 single point with density of states, 2 runs (16 atoms, 5×5×5 k-mesh, 9×9×9 k-mesh for the density of states): 55 to 57 s each on 16 vCPUs.", "Of these, the runs added for the analysis of the shells (methods run: r²SCAN+rVV10) used 15 vCPU-minutes.", "Of these, the runs added for the analysis of the Fermi level (methods run: r²SCAN+rVV10) used 15 vCPU-minutes.", "A calculation may also rest on runs that weren't added for it."]}}